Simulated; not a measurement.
{"formula": "ZrO2", "space_group": "P2_1/c", "property": "relaxed structure and ground state", "method": {"name": "revPBE", "program": "dft", "in_general": "The crystal is relaxed with density functional theory in a plane-wave PAW code, using revPBE, a GGA functional, with spin. DFT starts from a learned potential's guess (PET-MAD or PET-OMat) where that lies near the starting structure, and from the starting structure too where the guess goes far. A few collinear magnetic orders are tried wherever a moment survives, and the relaxation keeps the starting symmetry unless such an order lowers it. All this is at 0 K, for perfectly ordered crystals, without zero-point energy, spin–orbit coupling, a Hubbard U or long-range dispersion forces."}, "values": {"volume_Å3_per_atom": 12.22, "density_g_per_cm3": 5.58, "formation_energy_eV_per_atom": -3.245, "band_gap_eV": 3.7, "least_direct_gap_eV": 3.74, "magnetic_order": "none"}, "structure": {"cell": {"a": 5.219, "b": 5.261, "c": 5.417, "beta": 99.72}, "sites": [["Zr", "4e", 0.225, 0.0447, 0.2893], ["O", "4e", 0.0473, 0.7435, 0.5274], ["O", "4e", 0.4371, 0.1776, 0.6464]], "relaxed_in": "revPBE", "starting_structure": "a measured one from the Crystallography Open Database", "before_relaxation": {"space_group": "P2_1/c", "cell": {"a": 5.148, "b": 5.21, "c": 5.316, "beta": 99.21}, "sites": [["Zr", "4e", 0.2247, 0.0399, 0.2909], ["O", "4e", 0.051, 0.7401, 0.522], ["O", "4e", 0.432, 0.171, 0.658]]}}, "measured": ["Measured at 298 K: a = 5.148 Å, b = 5.210 Å, c = 5.316 Å and β = 99.21° (Suzuki-Muresan et al., Journal of Applied Crystallography, 2010; COD 2300296). The relaxed volume is 4.2% larger. In the measured cell, the relaxed fractional coordinates put every atom within 0.08 Å of its measured place."], "notes_on_the_results": {"notes": ["Relaxed ZrO₂: space group P2_1/c, 12 atoms in the primitive cell, 12.22 Å³ per atom, 5.58 g/cm³", "Neighbours: Zr has 7 O at 2.06 to 2.33 Å. O1 has 4 Zr (2 at 2.17, 1 at 2.29 and 1 at 2.33 Å). O2 has 3 Zr (1 at 2.06, 1 at 2.10 and 1 at 2.18 Å). The shortest Zr–Zr distance is 3.38 Å.", "Formation energy: −3.245 eV per atom, from hcp Zr (space group P6_3/mmc) and O₂ molecules.", "Magnetism: no moments survive from a start with parallel spins.", "Band gap (revPBE): 3.70 eV, indirect, from Γ to the zone-boundary point k = (0.5, 0, 0). The least direct gap is 3.74 eV, at a point near k = (0.44, 0, 0.11). Here k is in the reciprocal axes of the conventional cell."]}, "run_times": {"this_calculation": ["revPBE single point, 2 runs (12 atoms): 13 s (72 k-points, spin-polarised) and 16 s (280 k-points) on 4 vCPUs (Intel Xeon).", "revPBE relaxation (12 atoms, 72 k-points, 8 steps): 34 s on 4 vCPUs (Intel Xeon).", "revPBE single point with band energies, 2 runs (12 atoms, 72 k-points): 3 s (bands at 23 k-points) and 16 s (bands at 134 k-points) on 4 vCPUs.", "Together these used 5.5 vCPU-minutes."]}}